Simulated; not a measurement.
{"material": "Al₀.₀₆₂₅Ga₀.₉₃₇₅N/In₀.₂₅Al₀.₆₂₅Ga₀.₁₂₅N on GaN(0001)", "family": "junctions of wurtzite nitrides and oxides", "design": {"substrate": "GaN", "face": "0001", "first": "Al0.0625Ga0.9375N", "second": "In0.25Al0.625Ga0.125N"}, "junction": "Al₀.₀₆₂₅Ga₀.₉₃₇₅N/In₀.₂₅Al₀.₆₂₅Ga₀.₁₂₅N on GaN(0001)", "substrate": "GaN", "face": "0001", "method": "VASP 6.6.1, with our DFT code for larger cells. Each layer is strained to the substrate's lattice and relaxed in r²SCAN+rVV10. Its band edges are HSE06's, plus the shift that spin–orbit coupling gives the valence edge in r²SCAN. A superlattice of the two, relaxed in r²SCAN, lines them up. An alloy's conduction edge is the centre of its lowest unfolded valley. For the second layer, our DFT code then relaxed the small cell and several random ones of 256 atoms in r²SCAN+rVV10, under the same strain, and calculated their levels in HSE06. The random cells' mean edges take the place of the small cell's. They are lined up with that cell by the mean potential at their atoms. The two programs' energies are matched at the small cell's highest filled and lowest empty levels, and our DFT code's unfolded weights are scaled to match VASP's in the small cell. The superlattice, the spin–orbit shift and the structures that are shown are the small cell's.", "check_against_measurements": {"summary": "Against ten measured wurtzite junctions, all with GaN or ZnO as one side, changes in the barrier for holes were worse than predicting none. That comes from ScAlN on GaN, which missed a second-hand value (Jin et al., 2020, as quoted by Lonergan et al., 2026) by 0.79 eV. Our DFT code gives the same barrier within 0.01, and the cause is unchecked. Scandium was left out of these rules after that was seen. The other nine missed by 0.07 on average, where their measured barriers average only 0.11 and none is over 0.25, so they miss the bar too. Of four barriers for electrons, two came out at about half the measured value, and one at over twice it. Larger barriers are unchecked, and the gaps weren't scored.", "properties": {"barrier for electrons": {"bar": "missed, with only four measured junctions against the six needed, which were 0.18 eV off on barriers that average 0.33", "least_change_taken_as_resolved": "0.35 eV"}, "barrier for holes": {"bar": "missed, with an error in a change of 0.25 eV, or 0.09 without one junction with scandium, where predicting no change has 0.17 and the bar is half of that", "least_change_taken_as_resolved": "0.35 eV"}}, "failed": {"barrier for holes, counting one junction with scandium, which was then left out of the family": "an error in a change of 0.25 eV, against a bar of 0.09 and 0.17 for predicting no change"}}, "limits": "The atoms are at rest and the interfaces abrupt. Each layer is taken as coherent and uniform, whether or not it could be grown so. This method's gaps are mostly too small, by up to about 0.3 eV in cubic III–V compounds, 0.5 in cubic II–VI ones and 0.9 in ZnO, so it can close a narrow gap that is really open. On this polar face the layers' polarisation gives them fields. The barriers are the steps at the interfaces, without those. In the second layer, the small cell lines indium up in a chain, which tends to lift and split its top valence levels. That is why the edges are from larger cells. The splitting and the structures that are shown, the superlattice's too, have the chain, and aren't the random alloy's. The random cells' standard errors are only from the scatter between them, and their edges aren't known to have converged with their size. In the second layer, the highest level of some random cells is a tail state with little of Γ's weight, and their band itself lies lower. The alloy of the first layer has only its small cell. An alloy's small cell can split its top valence bands without any strain, which lifts its valence edge. The small cell also mixes the valleys, so the conduction edge can lie 0.3 eV or more above the cell's lowest level, and is then uncertain by about 0.1. The line-up is the mean over two cuts of the alloy's cell, of which the first is shown. The check against measurements was made without the larger cells, so it doesn't test that step.", "definition": "A barrier is the step in energy that a carrier meets in passing from the first layer into the second, as the mean of the superlattice's two interfaces. For electrons it is the second layer's conduction edge less the first's, and for holes the first layer's valence edge less the second's.", "barriers_eV": {"HSE06": {"electrons": -0.138, "holes": 0.173}, "HSE06 with spin–orbit coupling": {"electrons": -0.138, "holes": 0.176}}, "alignment_as_calculated": "of type II, with electrons in the second layer and holes in the first, whose edges lie 3.21 eV apart, though its smaller barrier is near enough to zero for the method's error to change the type", "fields_along_0001_in_the_superlattices_layers_MV_per_cm": [0.5, 0.1], "first_layer": {"material": "Al0.0625Ga0.9375N", "cell": "one special quasirandom structure of 32 atoms", "unstrained_a_by_Vegards_law_A": 3.177, "mean_strain_in_plane_percent": 0.16, "strain_along_growth_axis_percent": -0.05, "mean_tensile_stress_in_plane_GPa": 0.8, "mean_bond_lengths_A": {"Al–N": 1.897, "Ga–N": 1.948}, "band_gap_eV": {"HSE06": 3.349, "HSE06 with spin–orbit coupling": 3.346}, "HSE06_valleys_above_conduction_edge_eV": {"Γ": [0.0], "U": [2.1, 2.1, 2.1], "K": [2.98], "M": [3.01, 3.01, 3.01]}, "r2SCAN_splitting_of_top_two_valence_bands_by_strain_and_the_cells_low_symmetry_eV": 0.004, "structure_before_relaxing": {"cell_A": [[6.364, 0.0, 0.0], [-3.182, 5.511, 0.0], [0.0, 0.0, 10.326]], "symbols": ["Al", "N", "Ga", "N", "Ga", "N", "Ga", "N", "Ga", "N", "Ga", "N", "Ga", "N", "Ga", "N", "Ga", "N", "Ga", "N", "Ga", "N", "Ga", "N", "Ga", "N", "Ga", "N", "Ga", "N", "Ga", "N"], "positions_A": [[0.0, 1.837, 1.291], [0.0, 1.837, 3.227], [1.591, 0.919, 3.872], [1.591, 0.919, 0.645], [0.0, 1.837, 6.454], [0.0, 1.837, 8.39], [1.591, 0.919, 9.035], [1.591, 0.919, 5.809], [-1.591, 4.593, 1.291], [-1.591, 4.593, 3.227], [0.0, 3.674, 3.872], [0.0, 3.674, 0.645], [-1.591, 4.593, 6.454], [-1.591, 4.593, 8.39], [0.0, 3.674, 9.035], [0.0, 3.674, 5.809], [3.182, 1.837, 1.291], [3.182, 1.837, 3.227], [4.773, 0.919, 3.872], [4.773, 0.919, 0.645], [3.182, 1.837, 6.454], [3.182, 1.837, 8.39], [4.773, 0.919, 9.035], [4.773, 0.919, 5.809], [1.591, 4.593, 1.291], [1.591, 4.593, 3.227], [3.182, 3.674, 3.872], [3.182, 3.674, 0.645], [1.591, 4.593, 6.454], [1.591, 4.593, 8.39], [3.182, 3.674, 9.035], [3.182, 3.674, 5.809]]}, "structure_after_relaxing": {"cell_A": [[6.364, 0.0, 0.0], [-3.182, 5.511, 0.0], [0.0, 0.0, 10.33]], "symbols": ["Al", "N", "Ga", "N", "Ga", "N", "Ga", "N", "Ga", "N", "Ga", "N", "Ga", "N", "Ga", "N", "Ga", "N", "Ga", "N", "Ga", "N", "Ga", "N", "Ga", "N", "Ga", "N", "Ga", "N", "Ga", "N"], "positions_A": [[-0.0, 1.837, 1.282], [-0.0, 1.837, 3.179], [1.585, 0.922, 3.859], [1.556, 0.939, 0.671], [0.0, 1.837, 6.452], [-0.0, 1.837, 8.399], [1.588, 0.92, 9.043], [1.589, 0.92, 5.811], [-1.59, 4.594, 1.284], [-1.591, 4.593, 3.234], [-0.0, 3.667, 3.859], [0.0, 3.634, 0.671], [-1.589, 4.594, 6.45], [-1.588, 4.594, 8.404], [-0.0, 3.671, 9.043], [-0.0, 3.672, 5.811], [3.182, 1.836, 1.284], [3.182, 1.837, 3.234], [4.779, 0.922, 3.859], [4.808, 0.939, 0.671], [3.182, 1.835, 6.45], [3.182, 1.834, 8.404], [4.776, 0.92, 9.043], [4.775, 0.92, 5.811], [1.59, 4.594, 1.284], [1.591, 4.593, 3.234], [3.182, 3.674, 3.868], [3.182, 3.674, 0.65], [1.589, 4.594, 6.45], [1.588, 4.594, 8.404], [3.182, 3.674, 9.033], [3.182, 3.674, 5.82]]}}, "second_layer": {"material": "In0.25Al0.625Ga0.125N", "cell": "one special quasirandom structure of 32 atoms, and 12 random cells of 256 for its edges", "unstrained_a_by_Vegards_law_A": 3.222, "mean_strain_in_plane_percent": -1.24, "strain_along_growth_axis_percent": 1.15, "mean_tensile_stress_in_plane_GPa": -4.6, "mean_bond_lengths_A": {"Al–N": 1.905, "Ga–N": 1.951, "In–N": 2.096}, "band_gap_eV": {"HSE06": 3.384, "HSE06 with spin–orbit coupling": 3.385}, "standard_errors_of_the_random_cells_mean_eV": {"valence_edge": 0.013, "conduction_edge": 0.004, "gap": 0.016}, "small_cells_HSE06_valleys_above_its_own_conduction_edge_eV": {"Γ": [0.0], "U": [1.9, 1.97, 1.91], "K": [2.38], "M": [2.84, 2.82, 2.78]}, "small_cells_r2SCAN_splitting_of_top_two_valence_bands_by_strain_and_its_low_symmetry_eV": 0.14, "small_cells_own_highest_level_above_the_valence_edge_eV": 0.1, "structure_before_relaxing": {"cell_A": [[6.364, 0.0, 0.0], [-3.182, 5.511, 0.0], [0.0, 0.0, 10.442]], "symbols": ["In", "N", "Al", "N", "Al", "N", "Al", "N", "Al", "N", "In", "N", "Ga", "N", "Al", "N", "In", "N", "Al", "N", "Al", "N", "Al", "N", "Al", "N", "Ga", "N", "In", "N", "Al", "N"], "positions_A": [[0.0, 1.837, 1.305], [0.0, 1.837, 3.263], [1.591, 0.919, 3.916], [1.591, 0.919, 0.653], [0.0, 1.837, 6.526], [0.0, 1.837, 8.484], [1.591, 0.919, 9.137], [1.591, 0.919, 5.874], [-1.591, 4.593, 1.305], [-1.591, 4.593, 3.263], [0.0, 3.674, 3.916], [0.0, 3.674, 0.653], [-1.591, 4.593, 6.526], [-1.591, 4.593, 8.484], [0.0, 3.674, 9.137], [0.0, 3.674, 5.874], [3.182, 1.837, 1.305], [3.182, 1.837, 3.263], [4.773, 0.919, 3.916], [4.773, 0.919, 0.653], [3.182, 1.837, 6.526], [3.182, 1.837, 8.484], [4.773, 0.919, 9.137], [4.773, 0.919, 5.874], [1.591, 4.593, 1.305], [1.591, 4.593, 3.263], [3.182, 3.674, 3.916], [3.182, 3.674, 0.653], [1.591, 4.593, 6.526], [1.591, 4.593, 8.484], [3.182, 3.674, 9.137], [3.182, 3.674, 5.874]]}, "structure_after_relaxing": {"cell_A": [[6.364, 0.0, 0.0], [-3.182, 5.511, 0.0], [0.0, 0.0, 10.483]], "symbols": ["In", "N", "Al", "N", "Al", "N", "Al", "N", "Al", "N", "In", "N", "Ga", "N", "Al", "N", "In", "N", "Al", "N", "Al", "N", "Al", "N", "Al", "N", "Ga", "N", "In", "N", "Al", "N"], "positions_A": [[0.012, 1.807, 1.306], [0.01, 1.697, 3.424], [1.58, 0.903, 4.015], [1.602, 0.777, 0.45], [-0.013, 1.819, 6.591], [-0.009, 1.831, 8.522], [1.593, 0.907, 9.081], [1.589, 0.941, 5.948], [-1.606, 4.619, 1.224], [-1.682, 4.728, 3.145], [-0.011, 3.719, 3.932], [-0.009, 3.803, 0.622], [-1.605, 4.581, 6.613], [-1.605, 4.574, 8.565], [-0.017, 3.672, 9.186], [-0.094, 3.58, 6.035], [3.168, 1.82, 1.341], [3.174, 1.791, 3.473], [4.786, 0.921, 3.985], [4.76, 0.797, 0.498], [3.199, 1.839, 6.534], [3.185, 1.847, 8.481], [4.763, 0.917, 9.135], [4.78, 1.04, 5.882], [1.604, 4.616, 1.216], [1.686, 4.715, 3.162], [3.198, 3.713, 3.898], [3.189, 3.791, 0.6], [1.621, 4.588, 6.622], [1.59, 4.573, 8.721], [3.189, 3.668, 9.189], [3.286, 3.59, 5.848]]}}, "superlattice_before_relaxing": {"cell_A": [[6.364, 0.0, 0.0], [-3.182, 5.511, 0.0], [0.0, 0.0, 31.22]], "symbols": ["Al", "N", "Ga", "N", "Ga", "N", "Ga", "N", "Ga", "N", "Ga", "N", "Ga", "N", "Ga", "N", "Ga", "N", "Ga", "N", "Ga", "N", "Ga", "N", "Ga", "N", "Ga", "N", "Ga", "N", "Ga", "N", "Al", "N", "Ga", "N", "Ga", "N", "Ga", "N", "Ga", "N", "Ga", "N", "Ga", "N", "Ga", "N", "In", "N", "Al", "N", "Al", "N", "Al", "N", "Al", "N", "In", "N", "Ga", "N", "Al", "N", "In", "N", "Al", "N", "Al", "N", "Al", "N", "Al", "N", "Ga", "N", "In", "N", "Al", "N", "In", "N", "Al", "N", "Al", "N", "In", "N", "In", "N", "Al", "N", "Al", "N", "Ga", "N"], "positions_A": [[-0.0, 1.837, 1.282], [-0.0, 1.837, 3.179], [1.585, 0.922, 3.859], [1.556, 0.939, 0.671], [0.0, 1.837, 6.452], [-0.0, 1.837, 8.399], [1.588, 0.92, 9.043], [1.589, 0.92, 5.811], [-1.59, 4.594, 1.284], [-1.591, 4.593, 3.234], [-0.0, 3.667, 3.859], [-0.0, 3.634, 0.671], [-1.589, 4.594, 6.45], [-1.588, 4.594, 8.404], [-0.0, 3.671, 9.043], [-0.0, 3.672, 5.811], [3.182, 1.836, 1.284], [3.182, 1.837, 3.234], [4.779, 0.922, 3.859], [4.808, 0.939, 0.671], [3.182, 1.835, 6.45], [3.182, 1.834, 8.404], [4.776, 0.92, 9.043], [4.775, 0.92, 5.811], [1.59, 4.594, 1.284], [1.591, 4.593, 3.234], [3.182, 3.674, 3.868], [3.182, 3.674, 0.65], [1.589, 4.594, 6.45], [1.588, 4.594, 8.404], [3.182, 3.674, 9.033], [3.182, 3.674, 5.82], [-0.0, 1.837, 11.612], [-0.0, 1.837, 13.509], [1.585, 0.922, 14.189], [1.556, 0.939, 11.001], [-1.59, 4.594, 11.615], [-1.591, 4.593, 13.565], [-0.0, 3.667, 14.189], [-0.0, 3.634, 11.001], [3.182, 1.836, 11.615], [3.182, 1.837, 13.565], [4.779, 0.922, 14.189], [4.808, 0.939, 11.001], [1.59, 4.594, 11.615], [1.591, 4.593, 13.565], [3.182, 3.674, 14.199], [3.182, 3.674, 10.98], [0.012, 1.807, 16.801], [0.01, 1.697, 18.919], [1.58, 0.903, 19.51], [1.602, 0.777, 15.945], [-0.013, 1.819, 22.087], [-0.009, 1.831, 24.018], [1.593, 0.907, 24.576], [1.589, 0.941, 21.444], [-1.606, 4.619, 16.72], [-1.682, 4.728, 18.64], [-0.011, 3.719, 19.427], [-0.009, 3.803, 16.118], [-1.605, 4.581, 22.109], [-1.605, 4.574, 24.06], [-0.017, 3.672, 24.681], [-0.094, 3.58, 21.53], [3.168, 1.82, 16.836], [3.174, 1.791, 18.969], [4.786, 0.921, 19.48], [4.76, 0.797, 15.993], [3.199, 1.839, 22.029], [3.185, 1.847, 23.977], [4.763, 0.917, 24.63], [4.78, 1.04, 21.377], [1.604, 4.616, 16.712], [1.686, 4.715, 18.657], [3.198, 3.713, 19.394], [3.189, 3.791, 16.096], [1.621, 4.588, 22.118], [1.59, 4.573, 24.216], [3.189, 3.668, 24.684], [3.286, 3.59, 21.344], [0.012, 1.807, 27.284], [0.01, 1.697, 29.402], [1.58, 0.903, 29.993], [1.602, 0.777, 26.428], [-1.606, 4.619, 27.202], [-1.682, 4.728, 29.123], [-0.011, 3.719, 29.91], [-0.009, 3.803, 26.601], [3.168, 1.82, 27.319], [3.174, 1.791, 29.451], [4.786, 0.921, 29.963], [4.76, 0.797, 26.476], [1.604, 4.616, 27.195], [1.686, 4.715, 29.14], [3.198, 3.713, 29.877], [3.189, 3.791, 26.578]]}, "superlattice_after_relaxing": {"cell_A": [[6.364, 0.0, 0.0], [-3.182, 5.511, 0.0], [0.0, 0.0, 31.22]], "symbols": ["Al", "N", "Ga", "N", "Ga", "N", "Ga", "N", "Ga", "N", "Ga", "N", "Ga", "N", "Ga", "N", "Ga", "N", "Ga", "N", "Ga", "N", "Ga", "N", "Ga", "N", "Ga", "N", "Ga", "N", "Ga", "N", "Al", "N", "Ga", "N", "Ga", "N", "Ga", "N", "Ga", "N", "Ga", "N", "Ga", "N", "Ga", "N", "In", "N", "Al", "N", "Al", "N", "Al", "N", "Al", "N", "In", "N", "Ga", "N", "Al", "N", "In", "N", "Al", "N", "Al", "N", "Al", "N", "Al", "N", "Ga", "N", "In", "N", "Al", "N", "In", "N", "Al", "N", "Al", "N", "In", "N", "In", "N", "Al", "N", "Al", "N", "Ga", "N"], "positions_A": [[-0.002, 1.811, 1.279], [-0.001, 1.818, 3.174], [1.588, 0.922, 3.855], [1.553, 0.918, 0.627], [0.0, 1.833, 6.441], [0.001, 1.833, 8.384], [1.588, 0.918, 9.035], [1.592, 0.919, 5.802], [-1.606, 4.599, 1.318], [-1.6, 4.591, 3.252], [-0.0, 3.655, 3.843], [-0.001, 3.638, 0.805], [-1.587, 4.591, 6.437], [-1.586, 4.595, 8.388], [0.001, 3.668, 9.022], [0.0, 3.666, 5.797], [3.182, 1.833, 1.236], [3.182, 1.834, 3.2], [4.775, 0.922, 3.856], [4.809, 0.918, 0.622], [3.182, 1.83, 6.449], [3.183, 1.829, 8.396], [4.777, 0.918, 9.034], [4.772, 0.919, 5.803], [1.603, 4.6, 1.318], [1.599, 4.591, 3.252], [3.181, 3.662, 3.875], [3.181, 3.693, 0.615], [1.587, 4.591, 6.437], [1.588, 4.595, 8.387], [3.183, 3.673, 9.008], [3.182, 3.666, 5.819], [0.001, 1.844, 11.598], [0.001, 1.857, 13.497], [1.59, 0.908, 14.12], [1.556, 0.939, 10.991], [-1.587, 4.584, 11.583], [-1.587, 4.578, 13.52], [0.003, 3.691, 14.194], [0.002, 3.63, 10.969], [3.184, 1.844, 11.594], [3.185, 1.854, 13.542], [4.779, 0.907, 14.129], [4.811, 0.939, 10.989], [1.59, 4.585, 11.583], [1.591, 4.58, 13.521], [3.183, 3.693, 14.188], [3.183, 3.674, 10.947], [0.006, 1.81, 16.833], [0.01, 1.693, 18.949], [1.582, 0.902, 19.53], [1.598, 0.77, 16.022], [-0.012, 1.82, 22.103], [-0.01, 1.834, 24.027], [1.592, 0.911, 24.585], [1.59, 0.942, 21.46], [-1.604, 4.613, 16.766], [-1.681, 4.721, 18.677], [-0.011, 3.713, 19.456], [0.005, 3.813, 16.18], [-1.605, 4.584, 22.123], [-1.607, 4.58, 24.069], [-0.02, 3.677, 24.68], [-0.094, 3.58, 21.554], [3.18, 1.82, 16.849], [3.176, 1.787, 18.987], [4.786, 0.922, 19.511], [4.771, 0.77, 16.035], [3.197, 1.839, 22.048], [3.182, 1.851, 23.986], [4.761, 0.922, 24.631], [4.779, 1.043, 21.401], [1.61, 4.611, 16.78], [1.688, 4.712, 18.707], [3.202, 3.705, 19.424], [3.183, 3.803, 16.149], [1.621, 4.59, 22.129], [1.589, 4.577, 24.223], [3.188, 3.672, 24.685], [3.287, 3.588, 21.367], [0.005, 1.819, 27.273], [0.0, 1.712, 29.39], [1.574, 0.908, 29.949], [1.601, 0.786, 26.435], [-1.608, 4.623, 27.195], [-1.683, 4.724, 29.112], [-0.0, 3.735, 29.908], [-0.014, 3.811, 26.59], [3.169, 1.832, 27.318], [3.179, 1.806, 29.453], [4.787, 0.905, 29.94], [4.756, 0.807, 26.471], [1.6, 4.622, 27.173], [1.68, 4.719, 29.101], [3.179, 3.735, 29.867], [3.188, 3.798, 26.572]]}, "run_times": ["r²SCAN+rVV10 relaxation of the 32-atom cell in our DFT code (32 atoms): 21 s on 16 vCPUs (Intel Xeon).", "HSE06 levels of the 32-atom cell in our DFT code (32 atoms): 28 s on 16 vCPUs (Intel Xeon).", "r²SCAN+rVV10 relaxation of a random cell of 256 atoms in our DFT code, 12 runs (256 atoms): 125 to 419 s each on 32 vCPUs (AMD EPYC, Intel Xeon).", "HSE06 levels of a random cell of 256 atoms in our DFT code, 6 runs (256 atoms): 114 to 292 s each on 32 vCPUs (AMD EPYC, Intel Xeon).", "HSE06 levels of a random cell of 256 atoms in our DFT code, 6 runs (256 atoms): 14 to 18 s each on one H100."]}